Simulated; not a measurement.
{"material": "amorphous Si₃₅B₃₄Al₃₁ oxynitride with 33% N", "family": "silicate glasses and oxynitrides", "design": {"base": "Si", "second": "Al", "second_percent": 31, "third": "B", "third_percent": 34, "fourth": null, "fourth_percent": 0, "nitrogen": 33}, "nominal_atomic_percent": {"Al": 12.72, "B": 13.95, "N": 19.46, "O": 39.52, "Si": 14.36}, "method": "The learned potential PET-MAD-S 1.6 cooled 6 melts of about 99 atoms (starting temperature 3800 to 4400 K) at 100 to 120 K/ps, with its pressure corrected to DFT's, to 45% of their starting temperature, and then to 300 K in a few ps. r²SCAN+rVV10 then relaxed each glass's atoms and volume at 0 K. Springs kept the hot anions from pairing. So fast a quench leaves more disorder than a real glass has, and the composition may really crystallise or unmix. VASP then calculated the cells in r²SCAN+rVV10 at one k-point, without spin. A cell counts as relaxed if no force is over 0.15 eV/Å. A learned potential proposes how the ions follow a strain or a field, and directions in which it slides are pinned. That can leave one cell's modulus a fifth too high. The moduli are Voigt's averages, an upper bound. Neighbours are counted within 1.32 times the cation's usual distance to its three nearest anions, and their means are over the cations. The mean bond length averages each kind of bond's median. The formation energy is from the elements' crystals and molecules, whose runs had their own cutoff and k-meshes, with no correction. The electrons' responses are plain r²SCAN's. The spectrum is of independent electrons on a finer mesh, with the empty bands raised by HSE06's shift. Tauc's line is fitted where α is 30,000 to 200,000 per cm, and no gap is given where it ends well below the cells' lowest transitions. The index is at 633 nm, from ε∞ in a finite field, with that spectrum's dispersion.", "check_against_measurements": {"summary": "Against measurements on dense films and bulk glasses of oxides and oxynitrides, this method's mean error, and its root-mean-square error in a change, were: density 1% low and 5% (45 cases); Young's modulus 18% low and 21% (29 cases); index 1% high and 3% (34 cases); dielectric constant κ 3% low and 37% (76 cases); Tauc gap 13% low and 23% (31 cases, and 1 with no value). Over amorphous materials of all sorts, they were 1% high and 2% for 50 bond lengths, and 1% high and 13% for 53 coordination numbers. No formation energy or thermal conductivity was compared.", "properties": {"density": {"bar": "met", "least_change_taken_as_resolved": "12%"}, "Young's modulus": {"bar": "missed, with an error in a change of 21% (23% among films), against a bar of 11% and 64% for predicting no change", "least_change_taken_as_resolved": "26%"}, "refractive index": {"bar": "missed, with an error in a change of 4.1% among films, against a bar of 3.5% and 19% for predicting no change", "least_change_taken_as_resolved": "7%"}, "dielectric constant κ": {"bar": "missed, with an error in a change of 37% (45% among films), against a bar of 15% and 90% for predicting no change", "least_change_taken_as_resolved": "45%"}, "Tauc gap": {"bar": "missed, with an error in a change of 23%, against a bar of 9% and 39% for predicting no change", "least_change_taken_as_resolved": "26%"}, "mean bond length": {"bar": "missed, with an error in a change of 2.7% among films, against a bar of 2% and 22% for predicting no change", "least_change_taken_as_resolved": "4%"}, "mean coordination number": {"bar": "missed, with an error in a change of 13% (15% among films), against a bar of 10% and 69% for predicting no change", "least_change_taken_as_resolved": "17%"}}}, "caution": "Some of these results are doubtful; see the notes after them.", "density_g_per_cm3": {"mean": 2.633, "standard_error": 0.047, "cells": 6}, "youngs_modulus_gpa": {"mean": 129.517, "standard_error": 7.965, "cells": 6}, "refractive_index": {"mean": 1.715, "standard_error": 0.019, "cells": 4}, "static_dielectric_constant": {"mean": 6.397, "standard_error": 0.328, "cells": 4}, "tauc_gap_ev": {"mean": 5.372, "standard_error": 0.128, "cells": 4}, "mean_coordination": {"mean": 3.807, "standard_error": 0.036, "cells": 6}, "mean_bond_length_angstrom": {"mean": 1.664, "standard_error": 0.005, "cells": 6}, "formation_energy_ev_per_atom": {"mean": -2.229, "standard_error": 0.003, "cells": 6}, "reuss_lower_bound_on_youngs_modulus_gpa": 121.32, "neighbours": {"Al": {"N": {"number": 1.533, "median_distance_angstrom": 1.898}, "O": {"number": 2.933, "median_distance_angstrom": 1.823}}, "B": {"N": {"number": 1.47, "median_distance_angstrom": 1.448}, "O": {"number": 1.518, "median_distance_angstrom": 1.385}}, "N": {"Al": {"number": 0.991, "median_distance_angstrom": 1.898}, "B": {"number": 1.052, "median_distance_angstrom": 1.448}, "Si": {"number": 1.129, "median_distance_angstrom": 1.716}}, "O": {"Al": {"number": 0.936, "median_distance_angstrom": 1.823}, "B": {"number": 0.536, "median_distance_angstrom": 1.385}, "Si": {"number": 0.915, "median_distance_angstrom": 1.631}}, "Si": {"N": {"number": 1.523, "median_distance_angstrom": 1.716}, "O": {"number": 2.5, "median_distance_angstrom": 1.631}}}, "spectrum": {"note": "Near and below the gap it includes the defect states that so fast a quench leaves.", "photon_energy_ev": [4.4, 4.9, 5.4, 5.9, 6.4, 6.9, 7.4, 7.9, 8.4], "epsilon_2": [0.0, 0.004, 0.022, 0.107, 0.284, 0.537, 0.861, 1.324, 1.737]}, "notes_on_the_results": {"known_limit": "Over the 6 cells of amorphous Si₃₅B₃₄Al₃₁ oxynitride with 33% N, 7 of the 83 B atoms have only two neighbours. The learned potential's fast quench often leaves such atoms, so boron's coordination here, and the properties that depend on it, needn't be a real glass's.", "remarks": ["HSE06's highest filled and lowest empty levels at Γ, which may be a defect's, lie 5.41, 5.32, 4.70, 4.45 eV apart in the cells. It puts the six levels on each side of the gap 0.96 eV further apart, on average, than r²SCAN does.", "Tauc's line is fitted to the cells' mean r²SCAN spectrum of independent electrons, raised by that much, where α is 30,000 to 200,000 cm⁻¹. α first reaches 10,000 cm⁻¹ at 5.60 eV and 100,000 cm⁻¹ at 7.00 eV.", "The cells' own indices are 1.688, 1.770, 1.696, 1.703, and those cells' mean density is 2.659 g/cm³."]}, "run_times": ["melt and quench on the learned potential PET-MAD-S 1.6 (with VASP's single points, to correct its pressure), 6 runs (95 to 100 atoms): 10,818 to 11,290 s each on 4 vCPUs (AMD EPYC).", "r²SCAN+rVV10 relaxation in VASP, 6 runs (95 to 100 atoms): 221 to 497 s each on 16 vCPUs (AMD EPYC).", "r²SCAN response to a field in VASP, 4 runs (95 to 100 atoms): 501 to 1,860 s each on 16 vCPUs (AMD EPYC, Intel Xeon).", "r²SCAN+rVV10 force constants in VASP, 4 runs (95 to 100 atoms): 443 to 1,214 s each on 16 vCPUs (AMD EPYC).", "r²SCAN+rVV10 elastic constants in VASP, 6 runs (95 to 100 atoms): 555 to 897 s each on 16 vCPUs (AMD EPYC, Intel Xeon).", "HSE06 levels in VASP, 4 runs (95 to 100 atoms): 84 to 126 s each on 16 vCPUs (AMD EPYC, Intel Xeon).", "r²SCAN optical spectrum in VASP, 4 runs (95 to 100 atoms): 283 to 681 s each on 16 vCPUs (AMD EPYC, Intel Xeon)."]}